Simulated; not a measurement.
{"film": "amorphous In–Ga oxide (In:Ga = 1:2)", "defect": "an oxygen vacancy", "method": "Plane-wave PAW DFT in VASP 6.6.1, with the potentials In_d, Ga_d_GW, Zn, O and H, at 450 eV, in a periodic amorphous cell of about 72 metal atoms, made self-consistent at the one k-point (¼, ¼, ¼). Each run begins with a rough one in PBEsol, which in a charged cell gives a BRMIX warning, as it starts from neutral atoms. Every run is a single point at a structure that r²SCAN relaxed in our DFT code, in a cell that a learned potential had quenched. A defect's structure is a minimum from a search about one site. It needn't be the lowest there, nor its charge the stable one. The cell has one defect for about 100 O, and a uniform background cancels any charge. Its O are matched to the perfect film's by the least movement, which also names any vacant site, and a distance from the defect is from the nearest of that site and its H. r²SCAN and LAK are meta-GGAs, and HSE06 is a screened hybrid. A shift is a core electron's binding energy, as XPS sees it, less its element's mean in the perfect cell. An initial-state shift has no hole, and is that of the depth of r²SCAN's 1s level, for the metals too. A shift with the hole comes from the cost in total energy of taking an electron from one atom's O 1s, In 3d, Ga 2p or Zn 2p shell and out of the cell, while the valence electrons relax, without spin, and the atoms and the other core electrons are held. That cost less the 1s level's depth is set against its mean over eight O, or two atoms of that metal, drawn at random from the perfect cell, and the difference is added to the initial-state shift. A defect's cell is aligned with the perfect one on the levels of the half of the atoms that lie furthest from the defect. The atoms described are any hydroxyl's O, the nearest metal to any H on metal and, where electrons are trapped, the nearby metal or pair of metals whose spheres gain most s electrons in r²SCAN. Beside an H, those must also match the metals that hold the electrons in our DFT code. If that leaves no O or no metal, the most changed one is added, which is that within 4 Å whose 1s level the defect moves most, up or down. In, Ga and Zn count as bonded to O within 2.65, 2.35 and 2.5 Å, and to H within 2.45, 2.2 and 2.25, and H to O within 1.3.", "film's_making": "The film is modelled by 8 cubic, periodic and stoichiometric cells of 180 atoms, with no surface and no hydrogen of their own. A learned potential cooled each from a melt, at 10 K/ps from 1,900 to 700 K, at no pressure. r²SCAN relaxed the cells to zero pressure, though a cube keeps a shear stress of about 1 GPa, and aged them: it put a vacancy (neutral, and +2) or a proton at each O, or a hydride beside each metal atom, relaxed, undid that and relaxed again, and kept any form that was over 0.04 eV lower with no O–O or metal–metal bond. A wider search can still find lower ones. A sputtered or ALD film isn't made so, and its structure may differ.", "known_errors": "An initial-state shift can have the wrong sign beside a defect: in our first 450 or so defects, r²SCAN's hole added 0.4 to 1.0 eV at a hydroxyl, and took 0.3 to 1.0 eV from a metal with trapped electrons, 0.2 ± 0.1 from a hydride's metal and 0.1 ± 0.2 from an O beside a vacancy. Beside a charged defect that was alone, with no free carriers, the shifts would be roughly 0.2 eV higher for each positive charge and lower for each negative one, which can be 100% of them, and that isn't added. The few drawn atoms leave the zero of the shifts with a hole unsure by about 0.04 eV, or 8% of a shift of 0.5 eV. In five defects' cells, a cutoff of 600 eV or four k-points moved r²SCAN's shifts by at most 0.01 eV, or 2% of their mean size. Between gases, such shifts were within about 5% of those of PySCF with all electrons, though each metal had only two or three gases. No larger cell was tried, and no second code has repeated a film.", "lab_check": "Against hydroxyls' measured O 1s shifts in eight crystalline hydroxides and oxyhydroxides, r²SCAN's were 14% (0.16 eV) off on average, mostly too small, which passes our bar of 25%. LAK's and HSE06's were 12% off. In amorphous InGaZnO₄, ZnGa₂O₄ and ZnAl₂O₄, seven separations of O 1s from a metal's line, less the same in that metal's own oxide, were 92% (0.23 eV) off in r²SCAN, which misses that bar, though the sources themselves scatter by 0.1 to 0.3 eV. The shifts of metal–metal bonds in GaSe and InSe had the right sign and were 33% too small, but are too few for a test. No shift at a vacancy or a hydride was checked.", "series": "XPS shifts: oxygen vacancies in amorphous In–Ga oxide (In:Ga = 1:2)", "cell": {"name": "cell 1, site 135", "atoms_with_no_defect": "In24 Ga48 O108", "side_Å": 13.02, "film's_density_g/cm³": 5.82}, "charge": "0", "metals_about_the_vacant_site_in_the_perfect_film": "InGa3", "atoms_within_4_Å_of_the_defect_or_described_below,_by_their_numbers_in_this_cell,_xyz_in_Å": "the vacant site: 0.00 0.00 0.00; In 16: -1.57 0.80 0.11; Ga 64: -0.09 -1.40 1.32; Ga 51: 1.65 1.46 0.57; O 123: 0.76 0.71 2.04; Ga 44: 1.34 -0.99 -1.64; O 96: 1.40 -2.03 -0.07; O 158: 2.49 0.34 -0.72; O 156: -0.48 -1.68 -1.99; O 147: -2.82 -1.00 -0.22; O 117: 0.87 0.36 -2.89; O 112: -1.08 2.80 -0.67; Ga 28: -1.88 -2.34 -0.96; O 86: -0.95 -3.04 0.53; O 101: -1.96 1.25 2.43; O 116: 1.60 2.93 -0.52; O 134: 1.18 -2.20 2.43; O 92: -1.33 -1.53 2.85; Ga 53: -0.80 -0.51 -3.48; Ga 41: -0.29 1.75 3.32; O 173: -3.46 1.91 0.01; Ga 25: 0.18 3.53 -1.79", "atoms": [{"line": "O 1s of atom 147", "is": "the most changed O within 4 Å", "neighbours_(and_how_many_O_each_metal_has)": "Ga at 1.80 Å (4 O), Ga at 1.83 Å (4 O), In at 2.22 Å (4 O)", "from_the_defect_Å": 3.0, "in_the_perfect_film": "Ga at 1.82 Å (4 O), Ga at 1.88 Å (4 O), In at 2.12 Å (5 O)", "moved_from_there_Å": 0.16, "initial-state_shift_in_r²SCAN_eV": -0.04, "of_which_the_change_from_the_perfect_film_eV": -0.51, "shift_with_the_hole_eV": {"r²SCAN": 0.0, "LAK": -0.01, "HSE06": -0.03}}, {"line": "In 3d of atom 16", "is": "a metal with a share of the trapped electrons", "neighbours": "O at 2.20, 2.20, 2.22 and 2.40 Å; nearest metal Ga at 2.91 Å", "from_the_defect_Å": 1.76, "in_the_perfect_film": "O at 2.09, 2.12, 2.14, 2.16 and 2.18 Å; nearest metal Ga at 3.09 Å", "moved_from_there_Å": 0.85, "s_electrons_gained_in_r²SCAN": 0.18, "initial-state_shift_in_r²SCAN_eV": 0.42, "of_which_the_change_from_the_perfect_film_eV": 0.1, "shift_with_the_hole_eV": {"r²SCAN": -0.22, "LAK": -0.19, "HSE06": -0.25}}, {"line": "Ga 2p of atom 64", "is": "a metal with a share of the trapped electrons", "neighbours": "O at 1.86, 1.96, 2.01 and 2.14 Å; nearest metal In at 2.91 Å", "from_the_defect_Å": 1.93, "in_the_perfect_film": "O at 1.85, 1.93, 1.96, 1.97 and 2.16 Å; nearest metal Ga at 3.04 Å", "moved_from_there_Å": 0.1, "s_electrons_gained_in_r²SCAN": 0.05, "initial-state_shift_in_r²SCAN_eV": 0.31, "of_which_the_change_from_the_perfect_film_eV": 0.03, "shift_with_the_hole_eV": {"r²SCAN": -0.37, "LAK": -0.37, "HSE06": -0.4}}], "other_atoms_within_4_Å": {"columns": "the atom (and its neighbours), its distance from the defect in Å, its initial-state shift in r²SCAN, and the change in that from the perfect film, in eV", "rows": ["Ga 51 (4 O, was 5 O) 2.27 0.57 0.21", "O 123 (InGa2) 2.29 0.86 0.45", "Ga 44 (5 O, was 6 O) 2.34 0.22 0.16", "O 96 (InGa3) 2.47 0.25 0.33", "O 158 (In2Ga2) 2.61 0.55 0.29", "O 156 (Ga3, was InGa3) 2.65 0.30 -0.04", "O 117 (InGa3) 3.04 -0.08 0.01", "O 112 (InGa2) 3.08 -0.15 -0.17", "Ga 28 (4 O) 3.15 0.20 -0.24", "O 86 (In2Ga2) 3.23 0.57 -0.03", "O 101 (InGa3, was Ga3) 3.36 0.95 0.34", "O 116 (In2Ga2) 3.38 0.37 0.15", "O 134 (InGa2) 3.48 -0.51 0.03", "O 92 (InGa2) 3.49 0.12 0.03", "Ga 53 (5 O) 3.61 -0.25 -0.14", "Ga 41 (5 O, was 4 O) 3.76 0.37 0.13", "O 173 (InGa2) 3.95 -0.31 -0.21", "Ga 25 (5 O) 3.96 0.06 0.01"]}, "initial-state_shifts_in_r²SCAN_of_the_cell's_107_O": {"mean_change_from_the_perfect_film_of_the_13_within_4_Å_eV": 0.05, "greatest_eV": {"here": 0.95, "at_the_same_sites_in_the_perfect_film": 0.63}, "number_over_+0.8_eV": {"here": 2, "at_the_same_sites_in_the_perfect_film": 0}}, "mean_seconds_for_one_hole_on_16_vCPUs,_with_the_last_two_starting_from_r²SCAN's_orbitals": {"the start in PBEsol": 333, "r²SCAN": 485, "LAK": 608, "HSE06": 3008}, "run_times": ["r²SCAN ground state, with core levels and field gradients, in VASP, 2 runs (179 to 180 atoms): 457 to 533 s each on 16 vCPUs (AMD EPYC, Intel Xeon).", "single points with a core hole in r²SCAN, then LAK, then HSE06, in VASP, 3 runs (179 atoms): 2,703 to 5,698 s each on 16 vCPUs (AMD EPYC, Intel Xeon).", "LAK ground state, with core levels and field gradients, in VASP (179 atoms): 1,072 s on 16 vCPUs (Intel Xeon).", "HSE06 ground state, with core levels and field gradients, in VASP (179 atoms): 3,422 s on 16 vCPUs (Intel Xeon)."]}